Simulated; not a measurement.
{"formula": "Ag2Au6Sb", "space_group": "Cmmm", "property": "Mössbauer parameters", "of": {"nucleus": "197Au"}, "method": {"name": "r²SCAN", "program": "dft", "known_error": "Those of linear gold(I) were 11 to 38% too small, and those of square-planar gold(III) up to 1.9 mm/s off, most of all where the measured one is near zero."}, "notes": ["Spin–orbit coupling is left out, which can move the gradients at and beside Au and Sb. In our tests it moved some heavy elements' by next to nothing, and Bi's in Bi₂Se₃ by over half."], "caution": "Some of these results are doubtful; see the notes after them.", "structure": {"cell": {"a": 8.119, "b": 14.407, "c": 2.897}, "sites": [["Ag", "4i", 0, 0.1851, 0], ["Au", "4g", 0.1661, 0, 0], ["Au", "8q", 0.1844, 0.3363, 0.5], ["Sb", "2c", 0.5, 0, 0.5]], "relaxed_in": "r²SCAN", "starting_structure": "a calculated one from the Alexandria database"}, "values": {"sites": {"Au1": {"isomer_shift_mm_per_s": null, "quadrupole_splitting_mm_per_s": 0.19, "Vzz_1e21_V_per_m2": 1.72, "asymmetry": 0.32, "Vzz_axis": "along a (towards a neighbouring Au)"}, "Au2": {"isomer_shift_mm_per_s": null, "quadrupole_splitting_mm_per_s": -0.36, "Vzz_1e21_V_per_m2": -3.43, "asymmetry": 0.1, "Vzz_axis": "towards a neighbouring Au"}}}, "ground_state": {"method": "r²SCAN", "program": "dft", "energy_above_hull_meV_per_atom": 107, "magnetic_order": "none"}, "notes_on_the_results": {"notes": ["The parameters are for atoms at rest. Velocities are for the γ ray of 77.3 keV. The splitting has the sign of eQVzz, for the ground level's tabulated quadrupole moment Q of +547 mb (Stone, IAEA, INDC(NDS)-0833, 2021). A site's number counts its element's sites in the structure's order.", "At Au1 the isomer shift comes out as +0.13 mm/s.", "At Au2 the isomer shift comes out as +0.72 mm/s.", "At Au2, a coarser mesh of k-points changes the quadrupole splitting by 0.04 mm/s.", "By Löwdin's projections in the DFT code, Au1's d orbitals hold 9.77 electrons, and dxy + dx²−y² − (dxz + dyz)/2 − dz² is +0.02, with z along the axis of Vzz; Au2's d orbitals hold 9.76 electrons, and dxy + dx²−y² − (dxz + dyz)/2 − dz² is +0.06, with z along the axis of Vzz. These counts move charge from anions to cations, so they compare only between sites with like neighbours, and to about 0.03 electron. A positive imbalance makes Vzz more positive, but uneven p orbitals, which aren't counted, often outweigh it.", "The isomer shift is against a source in Pt, from the density at the nucleus by a straight line that is fitted to the measured shifts of 12 sites. It misses those by nearly a fifth of their range, so the shift isn't given as a value.", "The remaining notes are on the crystal's structure and ground state.", "The crystal's relaxation began in space group C2/m with 9 atoms in the primitive cell, and ended within 0.03 Å of the higher symmetry of space group Cmmm."]}, "run_times": {"this_property": ["r²SCAN single point with electric field gradients (9 atoms, 2,240 k-points): 99 s on 16 vCPUs (Intel Xeon).", "r²SCAN single point with electric field gradients on a coarser k-mesh as a check (9 atoms, 1,152 k-points): 34 s on 16 vCPUs (Intel Xeon).", "r²SCAN single point (9 atoms, 540 k-points): 29 s on 16 vCPUs (Intel Xeon).", "Together these used 43 vCPU-minutes."]}}